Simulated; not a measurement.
{"formula": "TaB", "space_group": "Cmcm", "property": "dilute substitutional solute", "of": {"solute": "Te"}, "method": {"name": "r²SCAN supercell, relaxed in a fixed cell and corrected for its strain", "program": "dft", "known_error": "In pure non-magnetic metals, plain r²SCAN missed 22 measured heats of solution by 0.13 eV on average and up to 0.5, 32 changes of volume by 0.6 Å³ and up to 3.8, with transition metals' the worst, and 18 bindings with a vacancy by 0.07 eV and up to 0.2, and all three heats at saturation were 0.3 to 0.7 eV too high; no compound was checked."}, "notes": ["One atom of Te took the place of one of Ta or B in a supercell of 68 atoms that repeats every 9.3 Å, and the atoms were relaxed in the fixed cell. Each of two unlike sites was calculated.", "The values leave out spin–orbit coupling."], "values": {"replaces": "Ta", "heat_of_solution_from_its_element_eV": 6.33, "chemical_potential_of_the_replaced_atom_for_that_heat_from_its_element_eV": -1.28, "heat_of_solution_at_saturation_eV": 6.4, "change_of_volume_Å3_per_solute_atom": 6.5}, "structure": {"cell": {"a": 3.279, "b": 8.683, "c": 3.155}, "sites": [["Ta", "4c", 0, 0.1455, 0.25], ["B", "4c", 0, 0.44, 0.25]], "relaxed_in": "r²SCAN", "starting_structure": "a measured one from the Crystallography Open Database"}, "ground_state": {"method": "r²SCAN", "program": "dft", "energy_above_hull_meV_per_atom": 0, "magnetic_order": "none"}, "notes_on_the_results": {"notes": ["Its heat of solution on Ta is 6.33 eV, counted from trigonal Te (space group P3_121). That is for the growth of the host that favours the solute most, with a chemical potential, counted from the element at 0 K, of −1.28 eV for Ta, in equilibrium with solid Ta₅B₆ from the Materials Project. The heat would be 7.07 eV on B, in the growth that favours each. So those differences needn't be site preferences. The Te prefers the site of Ta to that of B by 1.85 eV where the host is grown poorest in Ta, and the site of B to that of Ta by 0.37 eV where it is poorest in B. At saturation the heat on Ta is 6.40 eV, with chemical potentials, counted from the elements at 0 K, of −0.07 eV for Te and −1.28 eV for Ta, in equilibrium with solid Ta₅B₆ from the Materials Project and solid Ta₄BTe₈ from the Materials Project. The higher the heat at saturation, the less dissolves.", "With the Te on Ta, relaxing moves the nearest atoms: 7 B by 0.07 to 0.17 Å outwards. The Te ends 0.28 Å off the site, and as nearest neighbours has 7 B at 2.45 to 2.71 Å and 4 Ta at 2.77 Å. By the cell's stress and the host's bulk modulus, each atom of Te would swell the crystal by 6.5 Å³, or 58% of a mean atom's volume. For the fixed cell's strain, 0.03 eV has been taken off its energy there. This state has no moments, and no run started with one on the solute.", "On B the Te would change the volume by +18.5 Å³, and has 2 B at 2.24 Å and 7 Ta at 2.54 to 2.62 Å.", "No site between the atoms was calculated. Each cell was relaxed again after the Te had been pushed 0.3 Å off its place, so that no symmetry could hold it. That gained no more than 0.02 eV. A lower form may still have been missed. Zero-point motion and the entropy of vibrations are left out."]}, "run_times": {"this_property": ["Choice of a supercell: 2 s on 16 vCPUs (Intel Xeon).", "r²SCAN single point (4 atoms, 3,570 k-points): 32 s on 4 vCPUs (AMD EPYC).", "r²SCAN single point, 6 runs: from 15 s (4 atoms, 3,570 k-points) to 4.8 min (68 atoms, 210 k-points) on 16 vCPUs (AMD EPYC), summing to 13 min.", "r²SCAN relaxation in a fixed cell, 6 runs (68 atoms, 3×3×3 k-mesh): from 39 s (4 steps) to 87 s (6 steps) on 16 vCPUs, summing to 7.1 min.", "Together these used 5.3 vCPU-hours.", "Its runs, timed or not, include those on the perfect crystal, but not any shared ones behind its elements' energies and its competing phases."]}}